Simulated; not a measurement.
{"formula": "RbAuPSeS2", "space_group": "C2/m", "property": "Bader charges", "method": {"name": "r²SCAN+rVV10, with Bader's analysis of the density", "program": "our DFT code", "known_error": "In our tests on over 100 crystals, our DFT code's and VASP's mean charges of an element differed by 0.01 e in the median, and by about 0.3 e at most, in perchlorates, where our DFT code's match a calculation with all the electrons."}, "notes": ["A Bader charge is not an oxidation state: in a salt it's usually smaller, and in an alloy it also counts how the atoms share the space.", "Our own script averages the atoms' charges, and gives any maximum of the density on a bond between two like atoms of a non-metal or metalloid to those atoms.", "The values leave out spin–orbit coupling.", "The remaining notes are on the crystal's structure and ground state.", "The gap in r²SCAN+rVV10 is typically 20 to 30% too narrow, by our tests."], "values": {"mean_charges_e": {"Rb": 0.83, "Au": 0.11, "P": 0.85, "Se": -0.51, "S": -0.64}, "mean_basin_volumes_Å3": {"Rb": 26.7, "Au": 27.6, "P": 12.6, "Se": 34.8, "S": 26.5}}, "structure": {"cell": {"a": 12.237, "b": 6.999, "c": 7.922, "beta": 114.25}, "sites": [["Rb", "4i", 0.2048, 0, 0.7204], ["Au", "4g", 0, 0.2506, 0], ["P", "4i", 0.4709, 0, 0.3447], ["Se", "4i", 0.2799, 0, 0.2034], ["S", "8j", 0.056, 0.2546, 0.315]], "relaxed_in": "r²SCAN+rVV10", "starting_structure": "a calculated one from the Open Quantum Materials Database"}, "ground_state": {"method": "r²SCAN+rVV10", "program": "our DFT code", "energy_above_hull_meV_per_atom": 2, "magnetic_order": "none"}, "run_times": {"this_property": ["Our DFT code, r²SCAN+rVV10 single point with Bader charges (12 atoms, 135 k-points): 9 s on 16 vCPUs (AMD EPYC)."]}}